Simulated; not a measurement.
{"formula": "SrCo2Si", "space_group": "R-3m", "property": "plasma frequency and Fermi velocity", "method": {"name": "r²SCAN", "program": "The DFT code and BoltzTraP2 26.3.1", "known_error": "In our tests on 28 metals, its plasma frequencies missed the measured ones by 13% in the median and were mostly too high, most of all in the magnets Fe and FeSn, at 1.7 and 2.6 times the measured."}, "notes": ["BoltzTraP2 interpolated the bands from 8556 irreducible k-points. The sums over the Fermi surface are at 300 K, without spin–orbit coupling. The plasma frequency is Drude's, unscreened. All electrons are taken to have one mean free path λ, which isn't calculated. Correlations that make electrons heavier are left out.", "These are the figures of the magnetic order that is given, and can change much with that order.", "The remaining notes are on the crystal's structure and ground state.", "r²SCAN puts the magnetic metals Cr, Fe and Co too low in energy beside many of their compounds, so one that has been made can seem unstable, most of all where that element is among its competing phases.", "r²SCAN can give a metal moments that are too large, or that the real one lacks, and can choose the wrong order."], "caution": "Some of these results are doubtful; see the notes after them.", "values": {"plasma_frequency_eV": 4.04, "rms_fermi_velocity_1e5_m_per_s": 7.06, "resistivity_times_mean_free_path_1e-16_ohm_m2": 24.5, "lowest_plasma_frequency_eV": 0.13, "highest_plasma_frequency_eV": 4.95, "resistivity_times_mean_free_path_along_best_axis_1e-16_ohm_m2": 16.3, "resistivity_times_mean_free_path_along_worst_axis_1e-16_ohm_m2": null}, "structure": {"cell": {"a": 4.067, "c": 16.238}, "sites": [["Sr", "3a", 0, 0, 0], ["Co", "6c", 0, 0, 0.1784], ["Si", "3b", 0, 0, 0.5]], "relaxed_in": "r²SCAN", "starting_structure": "a calculated one from the Alexandria database"}, "ground_state": {"method": "r²SCAN", "program": "dft", "energy_above_hull_meV_per_atom": 32, "magnetic_order": "antiferromagnetic", "kind_of_order_is_decided_in_this_method": false}, "notes_on_the_results": {"notes": ["The plasma frequency is 4.95 eV in the ab plane and 0.13 along c, with a root mean square of 4.04. On their own k-mesh, these sums have 0.24 states per eV and atom at the Fermi level.", "The resistivity times λ is 16.3 × 10⁻¹⁶ Ω m² in the ab plane and 7400 along c, with a harmonic mean of 24.5. A product of over 999 isn't given as a value, since it is only rough, and the k-mesh's noise can make it far too low.", "A plasma frequency under 0.2 eV may be mostly the k-mesh's noise.", "The remaining notes are on the crystal's structure and ground state.", "The magnetic order is undecided, since the lowest states are too close to rank with confidence."]}, "run_times": {"this_property": ["r²SCAN single point with band energies, 25 runs (8 atoms, 1,568 k-points, spin-polarised): from 26 s (bands at 491 k-points) to 88 s (bands at 778 k-points) on 16 vCPUs (Intel Xeon), summing to 21 min.", "BoltzTraP2, band interpolation and Boltzmann transport, 5 runs (8 atoms, 8 bands): from 9 s (66 irreducible k-points) to 57 s (3,000 irreducible k-points) on 4 vCPUs (AMD EPYC), summing to 1.7 min.", "BoltzTraP2, band interpolation and Boltzmann transport (8 atoms, 8 bands, 8,556 irreducible k-points): 4.2 min on 32 vCPUs (AMD EPYC).", "Together these used 7.9 vCPU-hours."]}}